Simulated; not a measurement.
{"formula": "Cu2SnO3", "space_group": "Imm2", "property": "surface energy and work function", "of": {"face": "(0 5 1)", "terminations": ["O, with SnO at 0.51 Å beneath it as cut", "CuO, with Cu at 0.17 Å beneath it as cut"]}, "method": {"name": "r²SCAN on a slab", "program": "dft", "known_error": "In our r²SCAN tests, work functions were 0.2 eV too low on average and up to 0.7 (37 faces of 16 crystals), and five elements' mean surface energies within 21% of measurement; compounds' are untested."}, "notes": ["The surface stress is rough: in our test on one face of a metal, it went from 0.8 to 1.9 N/m with the mesh and the thickness.", "The cut breaks 5.0 Cu–Cu (2.82 Å), 5.0 Sn–O (1.99 Å) and 2.5 Cu–O (1.96 Å) bonds per nm², besides 5.0 Cu–O (2.55 Å) contacts, for the two new faces together.", "The slab's two sides differ, so its energy and stress are their means, and any pair of numbers is in the order of the terminations.", "The slab is bare and stoichiometric. A learned potential (PET-OMat) chose its cut and starting positions, from which r²SCAN relaxed it, with its middle held. A reconstruction may have been missed, and no other thickness was tried.", "The values leave out spin–orbit coupling.", "The remaining notes are on the crystal's structure and ground state.", "r²SCAN puts Cu's and Ag's filled d levels too high, so such a compound's gap is typically 0.8 to 1.5 eV too narrow, and can close."], "caution": "Some of these results are doubtful; see the notes after them.", "structure": {"cell": {"a": 3.398, "b": 11.093, "c": 4.128}, "sites": [["Cu", "4d", 0, 0.2908, 0], ["Sn", "2a", 0, 0, 0.0141], ["O", "2b", 0, 0.5, 0.2587], ["O", "4d", 0, 0.1489, 0.2837]], "relaxed_in": "r²SCAN", "starting_structure": "a guess, made by putting other elements into a known structure and scaling its cell", "slab": {"atoms": 36, "thickness_A": 11.7, "surface_cell": {"a": 3.4, "b": 11.84, "gamma": 81.7}}}, "values": {"mean_surface_energy_J_per_m2": 0.44, "work_function_eV": [5.05, 4.9], "mean_tensile_surface_stress_averaged_over_directions_N_per_m": 0.7, "outer_atoms_move_out_from_slab_middle_A": [{"O": -0.5}, {"O": -0.19, "Cu": -1.02}]}, "ground_state": {"method": "r²SCAN", "program": "dft", "energy_above_hull_meV_per_atom": 345, "magnetic_order": "none"}, "notes_on_the_results": {"notes": ["Relaxing forms new Cu–O bonds of 1.89 Å in place of severed ones.", "It moves Cu atoms by up to 1.2 Å, so the values are of a face that has rearranged, and may no longer end as it was cut.", "Relaxed in a learned potential, the crystal itself gains a little by distorting, which may have lowered this surface energy by up to 0.03 J/m².", "Another cut of this face gives 0.5 J/m², as the mean of its two sides.", "The remaining notes are on the crystal's structure and ground state.", "The crystal's relaxation moved far from the starting structure.", "Another structure of this formula, one built by analogy in space group P6_322, lies 225 meV per atom below the crystal."]}, "run_times": {"this_property": ["The learned potential PET-OMat, first guess at the structure, which DFT may not use (6 atoms): 13 s on 4 vCPUs (AMD EPYC).", "The learned potential PET-OMat, screening and relaxations of candidate slabs, 4 runs (at most 112 atoms): from 63 s (1 face) to 11 min (14 faces) on 16 vCPUs (AMD EPYC), summing to 23 min.", "r²SCAN relaxation in a fixed cell, 5 runs (cell with vacuum): from 85 s (42 atoms, 36 k-points, 7 steps) to 2.2 min (36 atoms, 44 k-points, 7 steps) on 16 vCPUs (AMD EPYC), summing to 9.2 min.", "r²SCAN single point, 8 runs: from 28 s (6 atoms, 2,583 k-points) to 2.0 min (36 atoms, 80 k-points, cell with vacuum) on 16 vCPUs (AMD EPYC), summing to 9.4 min.", "Together these used 11 vCPU-hours.", "These runs were for 5 cuts of its faces together."]}}